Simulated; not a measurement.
{"formula": "Cr2GeC", "space_group": "P6_3/mmc", "property": "the elastic constants, and the bulk, shear and Young's moduli", "method": {"name": "small strains, starting from the crystal as relaxed in PBEsol", "program": "our DFT code", "run_in": "PBEsol", "as_run": ["Our DFT code strained the relaxed crystal, in PBEsol."], "in_general": "The cell is strained slightly along each independent direction, its atoms are relaxed, and the elastic constants are read from the stresses, in the ground state's own method and magnetic order. The moduli are Hill's means for a dense polycrystal at 0 K. They say how a perfect crystal gives at first, and nothing of when it yields or breaks. Our DFT code, VASP or ABINIT gives the forces and stresses, and our own scripts fit the constants to them. Outside our DFT code they also relax the atoms, and they correct VASP's stress for its cutoff."}, "notes": ["Our DFT code strained the relaxed crystal, in PBEsol."], "values": {"bulk_modulus_in_GPa": 208, "shear_modulus_in_GPa": 91, "Young's_modulus_in_GPa": 239}, "structure": {"cell": {"a": 2.905, "c": 11.881}, "sites": [["Cr", "4f", "1/3", "2/3", 0.5858], ["Ge", "2c", "1/3", "2/3", 0.25], ["C", "2a", 0, 0, 0]], "relaxed_in": "PBEsol", "starting_structure": "a calculated one from the Materials Project"}, "notes_on_the_results": {"notes": ["Elastic constants in GPa (atoms relaxed under strains of about 2%, x along a and y in the plane of a and b, averaged over magnetic domains): C₁₁ = 311, C₁₂ = 141, C₁₃ = 151, C₃₃ = 367, C₄₄ = 95.3.", "A polycrystal, by Hill's mean: bulk modulus 208 GPa, shear modulus 91.3 GPa, Young's modulus 239 GPa, Poisson's ratio 0.31."]}, "run_times": {"this_calculation": ["Our DFT code, PBEsol relaxation in a fixed cell for the elastic constants, 9 runs (16 atoms, 1,716 k-points, spin-polarised): from 1.7 min (3 steps) to 3.8 min (5 steps) on 16 vCPUs (AMD EPYC), summing to 27 min."]}}